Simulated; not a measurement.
{"material": "amorphous SiO₂/largely crystalline HfO₂ with an oxide layer of 75% Ti and 25% Te", "family": "dipole layers between amorphous silica and largely crystalline hafnia", "design": {"dopant": "Ti", "codopant": "Te", "share": 25}, "added_cations_1e14_per_cm2": {"Te": 1.81, "Ti": 5.44}, "method": "Learned potentials made this structure. NEP89 quenched the two films, and PET-MAD relaxed them, and then, with every mass set to 25 u, melted the middle of the stack at 5000 K, held it at 3200 K for 4.5 ps, cooled it to 1400 K in 9 ps and then to 100 K, and relaxed it. r²SCAN at 500 eV (PAW, Γ point, dipole correction) then relaxed it for up to 12 steps, towards 0.12 eV/Å. Atoms tagged 0 stayed where the potentials put them, and those tagged 2 moved as one body. The undoped stacks' and crystalline oxides' values were calculated beforehand in the DFT code, with the same PAW files. A threshold shift is the vacuum step of a blank, which is the same stack with a layer of HfO₂, less this stack's.", "check_against_measurements": "This method missed its check: for six elements, differences between mean shifts were 0.32 V off, where 0.25 was allowed and predicting no change gives 0.44. That supports a large change's direction, and not its size. The other quantities are unchecked. No measured shift was compared for Te. Measured with Ti alone, in other stacks: about +0.25 V for 1 nm of its oxide (Maeng et al., Applied Physics Letters 96, 082905, 2010).", "limits": "There is no silicon channel, gate metal or fixed charge, and the layer was put at the interface by hand. The potentials have no explicit long-range electrostatics. PET-MAD's energies favour large dipoles more than r²SCAN's do, so it probably exaggerates differences between layers. The slab's free faces can set its gap. The melt's height is fixed by an assumed volume for each oxide, which the added thickness mostly repeats.", "note": "This is one small glass. Its step scatters from glass to glass by 0.6 to 1.2 V, depending on the layer, so only the mean of many is a prediction. A state's shares are as the DFT code divides it among the atoms, and another division would give other shares.", "zero_of_the_shifts": "The blank only adds HfO₂ to HfO₂, which should shift nothing, yet its vacuum step lies 0.26 ± 0.05 V from that of the stack with no layer, for an unknown cause. So the zero of these shifts is unsure by about that much, and those from the blank were mostly more negative than the measured ones.", "threshold_shift_of_all_cells_V": {"mean": -0.373, "standard_error": 0.063, "cells": 126, "mean_from_the_stack_with_no_layer": -0.104}, "r2SCAN": {"vacuum_step_hafnia_less_silica_eV": -2.216, "slab_gap_eV": 2.491, "highest_filled_state_shares": {"Si": 0.03, "O": 0.96, "Hf": 0.0, "Ti": 0.01, "Te": 0.0}, "lowest_empty_state_shares": {"Si": 0.0, "O": 0.22, "Hf": 0.07, "Ti": 0.71, "Te": 0.0}, "threshold_shift_V": 0.303, "largest_force_left_eV_per_angstrom": 0.119, "dopants": {"Te": {"effective_coordination_number": 3.37, "oxygen_bond_angstrom": 1.918, "share_of_its_oxygens_on_Si": 0.43, "share_of_its_oxygens_on_Hf": 0.43}, "Ti": {"effective_coordination_number": 4.63, "oxygen_bond_angstrom": 1.869, "share_of_its_oxygens_on_Si": 0.41, "share_of_its_oxygens_on_Hf": 0.52}}, "Si_O_Si_bridges": 39, "oxygens_on_one_Si": 18, "O_O_bonds": 0}, "structure_from_the_learned_potentials": {"cell_angstrom": [10.5, 10.5, 29.0], "elements": "Si Si O O O O Si Si O Si Si Si O O Si O O O O O Si Si Si O Si Si O O Si Si O Si O O O O O Si Si O O O O O O O O O O O Si O Si O O O Si O O O Si O O O O O O O O Si Si O O O O O O O O Hf Hf O Hf Hf O O Hf O O Hf Hf O O O Hf O O O O O O O Hf O O Hf Hf Hf Hf O O Hf Hf O O O Hf Hf O O O O O O Hf O O Hf Hf O O O O Hf O O Hf O O O Hf O Hf O O O Ti Te O O O O O Ti O O O Ti Ti O Ti O O O O Ti Te O", "tags": "010100010111011111010101011000001110111100011011101101011010000110011010122222112222222112211212121211111112222112212221112122121212211111221111111111111111111111111111", "positions_angstrom": [[0.085, 1.847, 6.148], [1.034, 8.116, 9.14], [5.733, 1.923, 8.811], [2.396, 0.98, 10.669], [9.48, 2.924, 5.517], [9.494, 8.159, 6.088], [8.336, 3.964, 6.144], [4.07, 6.299, 14.929], [6.788, 7.422, 5.858], [2.139, 10.026, 11.37], [6.837, 2.09, 9.964], [6.618, 0.055, 12.199], [6.843, 3.628, 5.569], [3.134, 5.31, 14.05], [4.881, 8.509, 11.017], [2.456, 2.992, 15.136], [5.031, 7.185, 11.94], [9.664, 6.414, 13.02], [8.656, 5.58, 6.04], [6.764, 5.233, 12.397], [0.212, 9.227, 6.439], [10.196, 3.131, 11.357], [4.4, 2.756, 8.416], [8.944, 3.884, 12.066], [8.275, 7.118, 6.52], [8.867, 7.032, 9.573], [1.263, 8.979, 10.477], [4.267, 8.167, 5.077], [3.259, 9.254, 5.827], [3.869, 7.798, 8.195], [1.657, 8.867, 5.716], [5.261, 3.991, 5.83], [6.349, 1.385, 11.322], [8.245, 5.715, 10.219], [1.198, 3.652, 11.656], [4.216, 2.88, 5.205], [3.585, 9.308, 11.533], [8.197, 8.037, 16.514], [6.214, 6.652, 12.887], [3.607, 3.34, 9.691], [1.594, 2.156, 5.599], [10.28, 0.24, 5.952], [2.362, 7.375, 8.623], [4.777, 8.014, 9.491], [5.644, 6.018, 20.181], [8.092, 7.309, 8.14], [8.289, 1.662, 9.34], [1.385, 10.296, 12.754], [6.863, 3.65, 10.35], [3.715, 9.208, 7.398], [7.733, 4.618, 11.274], [8.835, 8.072, 10.841], [5.203, 6.975, 5.756], [7.102, 0.967, 15.605], [8.313, 3.641, 7.724], [8.904, 6.672, 16.002], [8.946, 7.804, 12.454], [0.012, 2.103, 7.75], [10.451, 6.92, 9.253], [4.516, 6.73, 7.196], [3.172, 1.799, 5.876], [5.078, 5.465, 5.13], [3.427, 1.845, 7.487], [3.541, 2.95, 12.648], [10.047, 3.536, 9.785], [3.462, 0.288, 5.32], [4.916, 3.97, 7.442], [4.601, 9.985, 16.34], [6.224, 9.378, 11.14], [9.313, 2.744, 8.618], [3.465, 3.668, 14.081], [0.502, 9.185, 8.058], [4.648, 0.745, 18.682], [4.303, 4.25, 22.11], [1.826, 2.494, 23.868], [4.635, 6.0, 23.922], [9.885, 2.492, 23.923], [1.826, 5.997, 23.869], [10.1, 0.902, 14.681], [6.464, 0.853, 19.8], [3.192, 9.496, 22.395], [7.075, 9.498, 23.867], [5.78, 7.746, 23.497], [0.529, 4.242, 23.498], [4.303, 0.748, 22.111], [1.775, 7.747, 21.91], [0.528, 7.743, 23.496], [4.404, 5.531, 16.362], [10.378, 0.685, 18.396], [0.531, 0.743, 23.498], [8.443, 9.495, 22.395], [0.93, 7.649, 15.331], [8.57, 4.107, 18.543], [9.555, 0.744, 22.11], [9.512, 9.412, 18.812], [7.025, 7.743, 21.91], [9.718, 2.557, 16.868], [1.826, 9.495, 23.868], [5.594, 10.352, 13.476], [7.077, 5.998, 23.87], [5.586, 2.742, 19.737], [3.295, 4.263, 18.476], [4.134, 9.283, 18.255], [5.002, 2.721, 16.967], [5.436, 7.713, 18.167], [9.617, 5.931, 18.644], [1.716, 4.257, 19.798], [3.192, 5.999, 22.395], [5.778, 0.746, 23.498], [4.634, 9.496, 23.922], [7.073, 2.495, 23.867], [4.316, 6.019, 18.623], [1.045, 3.338, 16.483], [9.886, 5.993, 23.92], [1.775, 4.246, 21.912], [0.277, 2.62, 19.926], [8.442, 2.493, 22.396], [8.443, 5.994, 22.395], [4.632, 2.499, 23.923], [8.167, 9.381, 20.264], [0.462, 9.51, 20.17], [7.918, 0.853, 18.322], [9.553, 4.242, 22.111], [0.096, 7.716, 18.404], [3.192, 2.498, 22.395], [7.025, 0.745, 21.911], [2.132, 9.569, 17.176], [5.778, 4.247, 23.499], [1.526, 0.811, 19.714], [7.023, 4.247, 21.912], [8.058, 2.426, 20.301], [1.775, 0.748, 21.91], [9.554, 7.745, 22.108], [6.9, 4.31, 19.801], [2.952, 7.506, 18.331], [2.932, 5.98, 20.296], [6.729, 7.753, 19.8], [2.869, 2.425, 20.28], [4.304, 7.748, 22.108], [9.885, 9.493, 23.922], [1.601, 7.736, 19.81], [0.42, 5.907, 20.131], [8.918, 0.827, 16.231], [8.225, 6.075, 20.19], [0.314, 4.738, 15.222], [6.06, 4.904, 18.038], [5.974, 10.087, 15.23], [5.913, 4.141, 16.163], [7.417, 7.707, 13.018], [5.569, 6.432, 14.35], [9.823, 8.88, 13.223], [9.211, 9.343, 16.657], [8.068, 7.696, 18.145], [2.659, 2.709, 11.111], [6.934, 8.565, 15.716], [8.114, 0.118, 12.736], [2.17, 1.961, 17.913], [10.001, 0.237, 12.987], [9.285, 2.349, 18.865], [3.533, 7.781, 15.222], [3.948, 2.439, 18.469], [5.029, 3.596, 14.53], [10.13, 1.57, 11.704], [0.696, 4.658, 17.978], [2.889, 9.592, 19.998], [10.281, 6.341, 14.736], [2.144, 9.12, 15.373], [5.659, 9.461, 19.907]]}, "structure_after_r2SCAN": {"cell_angstrom": [10.5, 10.5, 29.0], "elements": "Si Si O O O O Si Si O Si Si Si O O Si O O O O O Si Si Si O Si Si O O Si Si O Si O O O O O Si Si O O O O O O O O O O O Si O Si O O O Si O O O Si O O O O O O O O Si Si O O O O O O O O Hf Hf O Hf Hf O O Hf O O Hf Hf O O O Hf O O O O O O O Hf O O Hf Hf Hf Hf O O Hf Hf O O O Hf Hf O O O O O O Hf O O Hf Hf O O O O Hf O O Hf O O O Hf O Hf O O O Ti Te O O O O O Ti O O O Ti Ti O Ti O O O O Ti Te O", "tags": "010100010111011111010101011000001110111100011011101101011010000110011010122222112222222112211212121211111112222112212221112122121212211111221111111111111111111111111111", "positions_angstrom": [[0.085, 1.847, 6.148], [1.046, 8.128, 9.14], [5.733, 1.923, 8.811], [2.511, 0.972, 10.724], [9.48, 2.924, 5.517], [9.494, 8.159, 6.088], [8.336, 3.964, 6.144], [4.213, 6.368, 14.97], [6.788, 7.422, 5.858], [2.188, 10.014, 11.393], [6.845, 2.098, 9.958], [6.652, 0.068, 12.199], [6.843, 3.628, 5.569], [3.284, 5.375, 14.093], [4.904, 8.483, 11.04], [2.588, 3.085, 15.213], [5.108, 7.154, 11.953], [9.757, 6.435, 13.045], [8.656, 5.58, 6.04], [6.85, 5.224, 12.433], [0.212, 9.227, 6.439], [10.251, 3.125, 11.341], [4.4, 2.756, 8.416], [9.006, 3.876, 12.065], [8.275, 7.118, 6.52], [8.883, 7.038, 9.57], [1.297, 9.006, 10.471], [4.267, 8.167, 5.077], [3.259, 9.254, 5.827], [3.869, 7.798, 8.195], [1.657, 8.867, 5.716], [5.261, 3.991, 5.83], [6.362, 1.387, 11.318], [8.28, 5.721, 10.232], [1.258, 3.634, 11.644], [4.216, 2.88, 5.205], [3.603, 9.245, 11.609], [8.364, 8.165, 16.563], [6.306, 6.65, 12.898], [3.637, 3.349, 9.71], [1.594, 2.156, 5.599], [10.28, 0.24, 5.952], [2.362, 7.375, 8.623], [4.764, 8.016, 9.509], [5.756, 6.152, 20.245], [8.092, 7.309, 8.14], [8.296, 1.663, 9.344], [1.42, 10.301, 12.768], [6.897, 3.652, 10.366], [3.715, 9.208, 7.398], [7.789, 4.61, 11.28], [8.876, 8.079, 10.847], [5.203, 6.975, 5.756], [7.262, 1.069, 15.633], [8.313, 3.641, 7.724], [9.097, 6.806, 16.072], [9.018, 7.81, 12.458], [0.012, 2.103, 7.75], [10.466, 6.928, 9.261], [4.516, 6.73, 7.196], [3.172, 1.799, 5.876], [5.078, 5.465, 5.13], [3.427, 1.845, 7.487], [3.63, 2.991, 12.716], [10.061, 3.536, 9.78], [3.462, 0.288, 5.32], [4.916, 3.97, 7.442], [4.804, 10.08, 16.395], [6.234, 9.376, 11.168], [9.313, 2.744, 8.618], [3.601, 3.732, 14.139], [0.502, 9.185, 8.058], [4.782, 0.874, 18.745], [4.391, 4.394, 22.18], [1.914, 2.639, 23.938], [4.723, 6.144, 23.991], [9.973, 2.636, 23.992], [1.914, 6.141, 23.938], [10.196, 0.95, 14.675], [6.592, 0.973, 19.862], [3.28, 9.641, 22.464], [7.163, 9.642, 23.936], [5.868, 7.89, 23.566], [0.617, 4.386, 23.567], [4.391, 0.892, 22.181], [1.863, 7.891, 21.979], [0.616, 7.887, 23.566], [4.53, 5.616, 16.416], [10.504, 0.825, 18.441], [0.619, 0.887, 23.567], [8.531, 9.64, 22.464], [1.093, 7.82, 15.32], [8.696, 4.238, 18.604], [9.643, 0.888, 22.18], [9.618, 9.564, 18.881], [7.113, 7.887, 21.979], [9.869, 2.688, 16.897], [1.914, 9.639, 23.938], [5.661, 10.401, 13.507], [7.165, 6.142, 23.939], [5.707, 2.865, 19.822], [3.424, 4.393, 18.55], [4.263, 9.418, 18.285], [5.149, 2.834, 17.058], [5.561, 7.841, 18.222], [9.744, 6.069, 18.714], [1.832, 4.396, 19.866], [3.28, 6.143, 22.465], [5.866, 0.89, 23.567], [4.722, 9.64, 23.991], [7.161, 2.639, 23.936], [4.438, 6.151, 18.684], [1.176, 3.488, 16.542], [9.974, 6.138, 23.989], [1.863, 4.39, 21.981], [0.384, 2.754, 19.995], [8.53, 2.637, 22.466], [8.53, 6.138, 22.464], [4.72, 2.643, 23.993], [8.259, 9.534, 20.329], [0.557, 9.664, 20.239], [8.055, 0.991, 18.384], [9.641, 4.386, 22.181], [0.212, 7.859, 18.495], [3.28, 2.642, 22.464], [7.113, 0.889, 21.98], [2.317, 9.684, 17.157], [5.865, 4.391, 23.568], [1.633, 0.957, 19.774], [7.111, 4.392, 21.982], [8.176, 2.56, 20.366], [1.863, 0.892, 21.98], [9.642, 7.889, 22.177], [7.019, 4.444, 19.862], [3.077, 7.645, 18.411], [3.039, 6.119, 20.36], [6.841, 7.891, 19.856], [2.981, 2.567, 20.356], [4.392, 7.892, 22.178], [9.973, 9.638, 23.991], [1.716, 7.891, 19.873], [0.525, 6.034, 20.203], [9.077, 0.949, 16.254], [8.334, 6.215, 20.25], [0.495, 4.917, 15.295], [6.186, 5.022, 18.105], [6.147, 10.188, 15.245], [6.036, 4.236, 16.224], [7.496, 7.714, 13.022], [5.709, 6.469, 14.388], [9.876, 8.89, 13.25], [9.362, 9.477, 16.722], [8.193, 7.844, 18.196], [2.753, 2.709, 11.164], [7.112, 8.667, 15.732], [8.152, 0.128, 12.732], [2.295, 2.102, 18.002], [10.04, 0.255, 12.986], [9.405, 2.482, 18.917], [3.697, 7.854, 15.274], [4.082, 2.569, 18.555], [5.157, 3.648, 14.613], [10.18, 1.561, 11.681], [0.822, 4.787, 18.051], [2.986, 9.746, 20.04], [10.433, 6.494, 14.748], [2.355, 9.231, 15.36], [5.76, 9.588, 19.971]]}, "run_times": ["melt and quench of 2 cells with the learned potential PET-MAD, 64 runs (168 atoms): 2,744 to 5,994 s each on 4 vCPUs (AMD EPYC, Intel Xeon).", "r²SCAN relaxation, 128 runs (168 atoms): 97 to 1,153 s each on 16 vCPUs (AMD EPYC, Intel Xeon).", "HSE06 single point, 4 runs (168 atoms): 422 to 689 s each on 16 vCPUs (AMD EPYC, Intel Xeon)."]}